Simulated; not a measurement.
{"formula": "SrLaNiRuO6", "space_group": "Pc", "property": "band gap", "method": {"name": "HSE06, without phonons or spin–orbit coupling", "program": "dft", "known_error": "In our tests on 44 magnetic insulators of 3d metals, HSE06 missed the measured gap, mostly an edge of absorption, by 0.7 eV on average, and was usually too wide."}, "notes": ["Whether the gap is direct is judged in the zone of the magnetic cell, which is twice as large as the crystal's primitive cell and folds its bands.", "Excitations within a partly filled d shell can absorb light far below this gap.", "An atomic sphere holds only a third to three quarters of a 4d or 5d ion's spin.", "The remaining notes are on the crystal's structure and ground state.", "r²SCAN+U can choose the wrong magnetic order, or give one to a crystal that really has none."], "caution": "Some of these results are doubtful; see the notes after them.", "values": {"band_gap_eV": 2.65, "gap_type": "indirect", "least_direct_gap_eV": 2.7, "sizes_of_the_largest_moments_within_atomic_spheres_μB": {"Ni": 1.7, "Ru": 1.64, "O": 0.15}}, "structure": {"cell": {"a": 5.558, "b": 5.57, "c": 9.639, "beta": 125.3}, "sites": [["Sr", "2a", 0, 0.2232, 0], ["La", "2a", 0.488, 0.2863, 0.4989], ["Ni", "2a", 0.2438, 0.2465, 0.7498], ["Ru", "2a", 0.7447, 0.2473, 0.2499], ["O", "2a", 0.0657, 0.044, 0.2889], ["O", "2a", 0.4433, 0.4654, 0.2195], ["O", "2a", 0.5051, 0.0336, 0.7123], ["O", "2a", 0.56, 0.2624, 0.0064], ["O", "2a", 0.9174, 0.2407, 0.494], ["O", "2a", 0.9932, 0.478, 0.7823]], "relaxed_in": "r²SCAN+U (U = 2.4 eV on Ni)", "starting_structure": "a calculated one from the Materials Project"}, "ground_state": {"method": "r²SCAN+U", "program": "dft", "energy_above_hull_meV_per_atom": 0, "band_gap_eV": 1.4, "magnetic_order": "antiferromagnetic"}, "notes_on_the_results": {"notes": ["HSE06 can hold up moments and open a false gap in a compound of a 4d or 5d metal that is really a metal, as many ruthenates and molybdates are.", "The remaining notes are on the crystal's structure and ground state.", "The ground state leaves out spin–orbit coupling, which is strong on Ru, and can change or remove the moments, and with them the order and any gap."]}, "run_times": {"this_property": ["HSE06 single point with band energies (40 atoms, 18 k-points, bands at 9 k-points, spin-polarised): 3.5 min on 32 vCPUs (AMD EPYC)."]}}